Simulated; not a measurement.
{"formula": "CeCuTeS", "space_group": "P2_1/c", "property": "electric field gradients and quadrupole couplings", "method": {"name": "r²SCAN", "program": "dft", "known_error": "In our tests on 74 crystals, none a known magnet or with a U, 83 quadrupole couplings lay typically 10% from the measured ones, but small ones can be far off, and in four salts with nearly degenerate d orbitals Fe's Mössbauer splittings were mostly 1.6 to 3 times too large."}, "notes": ["The gradients are for atoms at rest. Vzz is the tensor's principal value of largest size. A coupling is the size of eQVzz/h, for the isotope's tabulated quadrupole moment Q (Stone, IAEA, INDC(NDS)-0833, 2021).", "Spin–orbit coupling is left out, which can move the gradients at and beside Ce and Te. In our tests it moved some heavy elements' by next to nothing, and Bi's in Bi₂Se₃ by over half.", "The gradients are those of the magnetic state, whose order, uneven filling of the orbitals or slight distortion can give a site a gradient or an asymmetry that the structure's symmetry forbids. Where it makes a site's atoms differ, the largest is given. An NQR line leaves out the hyperfine field of that order, which would split it.", "The remaining notes are on the crystal's structure and ground state.", "r²SCAN leaves the 4f electron of trivalent Ce at the Fermi level, which can make an insulator a metal. A partly filled 4f shell has several states in r²SCAN, and a calculation can end in one that is up to 0.1 eV per atom above the lowest.", "Beside the open 4f shell of trivalent Ce, Eu or Yb, the gap in r²SCAN usually opens at the 4f levels, and was 4 to 8 times too narrow in our tests on five oxides.", "r²SCAN can choose the wrong magnetic order, or give one to a crystal that really has none."], "values": {"sites": {"Ce": {"Vzz_1e21_V_per_m2": null}, "Cu": {"Vzz_1e21_V_per_m2": -1.74, "asymmetry": 0.37, "Vzz_axis": "towards a neighbouring S", "isotope": "63Cu", "quadrupole_coupling_size_MHz": 9.28, "highest_NQR_line_MHz": 4.75}, "Te": {"Vzz_1e21_V_per_m2": 22.0, "asymmetry": 0.58}, "S": {"Vzz_1e21_V_per_m2": 3.62, "asymmetry": 0.41, "isotope": "33S", "quadrupole_coupling_size_MHz": 6.07, "highest_NQR_line_MHz": 3.12}}}, "structure": {"cell": {"a": 6.443, "b": 7.729, "c": 7.486, "beta": 94.71}, "sites": [["Ce", "4e", 0.14, 0.0249, 0.2774], ["Cu", "4e", 0.4292, 0.6533, 0.4567], ["Te", "4e", 0.3793, 0.11, 0.7216], ["S", "4e", 0.0926, 0.727, 0.4997]], "relaxed_in": "r²SCAN", "starting_structure": "a guess, made by putting other elements into another crystal's structure, and relaxing or resizing it with learned potentials"}, "ground_state": {"method": "r²SCAN", "program": "dft", "energy_above_hull_meV_per_atom": 0, "magnetic_order": "ferromagnetic"}, "notes_on_the_results": {"notes": ["In 10²¹ V/m², Vzz comes out as −8.05 (asymmetry 0.77) at Ce. That isn't given as a value, since the f shell may be partly filled, and this calculation can't be relied on for which of its orbitals are filled.", "By Löwdin's projections, Cu's d orbitals hold 9.80 electrons, and dxy + dx²−y² − (dxz + dyz)/2 − dz² is +0.02, with z along the axis of Vzz. These counts move charge from anions to cations, so they compare only between sites with like neighbours, and to about 0.03 electron. A positive imbalance makes Vzz more positive, but uneven p orbitals, which aren't counted, often outweigh it."]}, "run_times": {"this_property": ["r²SCAN single point with electric field gradients (16 atoms, 112 k-points, spin-polarised): 11 min on 16 vCPUs (Intel Xeon).", "r²SCAN single point (16 atoms, 112 k-points, spin-polarised): 9.1 min on 16 vCPUs (Intel Xeon).", "Together these used 5.3 vCPU-hours."]}}